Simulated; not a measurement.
{"formula": "NaSn2IBr4", "space_group": "C2/m", "property": "electric field gradients and quadrupole couplings", "method": {"name": "r²SCAN+rVV10", "program": "dft", "known_error": "In our tests on 74 crystals, 83 quadrupole couplings of various elements lay typically 10% from the measured ones, and within 25% four times in five, though small ones can be far off."}, "notes": ["The gradients are for atoms at rest. Vzz is the tensor's principal value of largest size. A coupling is the size of eQVzz/h, for the isotope's tabulated quadrupole moment Q (Stone, IAEA, INDC(NDS)-0833, 2021). A site's number counts its element's sites in the structure's order.", "Spin–orbit coupling is left out, which can move the gradients at and beside Sn and I. In our tests it moved some heavy elements' by next to nothing, and Bi's in Bi₂Se₃ by over half.", "The remaining notes are on the crystal's structure and ground state.", "The gap of a halide in r²SCAN+rVV10 is typically 25 to 35% too narrow, by our tests.", "With spin–orbit coupling a gap in r²SCAN+rVV10 is usually too narrow, so it needn't be nearer the real one than the gap without."], "structure": {"cell": {"a": 13.633, "b": 4.193, "c": 9.287, "beta": 114.07}, "sites": [["Na", "2a", 0, 0, 0], ["Sn", "4i", 0.1911, 0, 0.7293], ["I", "2d", 0, 0.5, 0.5], ["Br", "4i", 0.1753, 0, 0.3144], ["Br", "4i", 0.3701, 0, 0.0533]], "relaxed_in": "r²SCAN+rVV10", "starting_structure": "a calculated one from the Alexandria database"}, "values": {"sites": {"Na": {"Vzz_1e21_V_per_m2": 0.29, "asymmetry": 0.69, "isotope": "23Na", "quadrupole_coupling_size_MHz": 0.732, "highest_NQR_line_MHz": 0.394}, "Sn": {"Vzz_1e21_V_per_m2": 7.01, "asymmetry": 0.36}, "I": {"Vzz_1e21_V_per_m2": -30.2, "asymmetry": 0.49, "isotope": "127I", "quadrupole_coupling_size_MHz": 502, "highest_NQR_line_MHz": 144}, "Br1": {"Vzz_1e21_V_per_m2": -15.3, "asymmetry": 0.18, "Vzz_axis": "at 89° to its shortest bond (to Sn)", "isotope": "79Br", "quadrupole_coupling_size_MHz": 114, "highest_NQR_line_MHz": 57.3}, "Br2": {"Vzz_1e21_V_per_m2": 7.16, "asymmetry": 0.17, "Vzz_axis": "at 81° to its shortest bond (to Na)", "isotope": "79Br", "quadrupole_coupling_size_MHz": 53.5, "highest_NQR_line_MHz": 26.9}}}, "ground_state": {"method": "r²SCAN+rVV10", "program": "dft", "energy_above_hull_meV_per_atom": 30, "magnetic_order": "none"}, "notes_on_the_results": {"notes": ["By Löwdin's projections, Br1's p orbital along the axis of Vzz holds 1.91 electrons, and the two across it 1.74 each on average; Br2's p orbital along the axis of Vzz holds 1.76 electrons, and the two across it 1.86 each on average. These counts move charge from anions to cations, so they compare only between sites with like neighbours, and to about 0.03 electron. In our tests an imbalance of under 0.2 electron followed the gradient poorly."]}, "run_times": {"this_property": ["r²SCAN+rVV10 single point with electric field gradients (8 atoms, 189 k-points): 22 s on 4 vCPUs (Intel Xeon).", "r²SCAN+rVV10 single point (8 atoms, 189 k-points): 27 s on 4 vCPUs (Intel Xeon).", "Together these used 3.3 vCPU-minutes."]}}